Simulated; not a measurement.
{"formula": "AlSe", "space_group": "P6_3/mmc", "property": "Seebeck coefficient against doping and temperature", "of": {"carriers": "electrons"}, "method": {"name": "Boltzmann equation at a constant relaxation time, on HSE06's bands with spin–orbit coupling, as our own script fitted them to its levels and r²SCAN's", "program": "The DFT code and BoltzTraP2 26.3.1", "known_error": "In our only tests with gaps over 1 eV in r²SCAN, on three oxides and TiCoSb, whose gaps reach 2.2 eV, it fell short of all 14 measured coefficients, typically by a third. Our checks add no k-points between the lines that a note describes, so a value can occasionally be off by several times what they show, above all where many bands cross near an edge, as in a supercell."}, "notes": ["Each mass is that of one parabolic band with as many electrons and the same conductivity or Seebeck coefficient.", "The values without an axis are for grains of all orientations side by side.", "While one sign of carrier conducts, the coefficient depends on how the relaxation time changes with energy, and not on its length. The second set of values has scattering in proportion to the density of states, which in doped crystals missed measurements by more, nearly always falling short, and sometimes had the wrong sign.", "Doping only moves the Fermi level in the static crystal's bands, which is crude at 10²¹ per cm³. Phonon drag and polarons are left out, and whether the crystal can be so doped or so heated isn't calculated.", "The remaining notes are on the crystal's structure and ground state.", "The gap in r²SCAN+rVV10 is typically 20 to 30% too narrow, by our tests."], "values": {"net_doping_per_cm3": [1e+18, 1e+19, 1e+20, 1e+21], "seebeck_coefficient_microvolt_per_K": {"300 K": [-510, -314, -136, -39], "600 K": [-607, -410, -221, -76], "900 K": [-665, -467, -273, -107]}, "seebeck_coefficient_with_scattering_by_density_of_states_microvolt_per_K": {"300 K": [-464, -269, -96, -16], "600 K": [-548, -350, -162, -30], "900 K": [-599, -401, -208, -50]}, "seebeck_coefficient_by_axis_microvolt_per_K": {"a": {"300 K": [-510, -314, -137, -42], "600 K": [-610, -412, -223, -80], "900 K": [-669, -471, -278, -113]}, "c": {"300 K": [-508, -312, -134, null], "600 K": [-601, -404, -214, -64], "900 K": [-654, -456, -262, -91]}}, "conductivity_over_relaxation_time_1e18_per_ohm_m_s": {"300 K": [0.06, 0.6, 6.0, 52], "600 K": [0.058, 0.58, 5.8, 50], "900 K": [0.055, 0.54, 5.4, 46]}, "conductivity_over_relaxation_time_by_axis_1e18_per_ohm_m_s": {"a": {"300 K": [0.063, 0.63, 6.2, 58], "600 K": [0.061, 0.61, 6.1, 55], "900 K": [0.058, 0.58, 5.8, 51]}, "c": {"300 K": [0.055, 0.55, 5.4, null], "600 K": [0.052, 0.52, 5.1, 39], "900 K": [0.047, 0.47, 4.6, 35]}}, "undoped_seebeck_coefficient_microvolt_per_K": {"900 K": -119}, "undoped_seebeck_coefficient_with_scattering_by_density_of_states_microvolt_per_K": {"900 K": null}, "undoped_seebeck_coefficient_by_axis_microvolt_per_K": {"a": {"900 K": -796}, "c": {"900 K": 479}}, "undoped_conductivity_over_relaxation_time_1e18_per_ohm_m_s": {"900 K": 0.00018}, "undoped_conductivity_over_relaxation_time_by_axis_1e18_per_ohm_m_s": {"a": {"900 K": 0.00013}, "c": {"900 K": 0.00029}}, "undoped_carriers_of_each_sign_per_cm3": {"900 K": 1800000000000000.0}, "fermi_level_above_the_conduction_band_bottom_eV": {"300 K": [-0.09, -0.03, 0.06, 0.27], "600 K": [-0.23, -0.11, 0.02, 0.26], "900 K": [-0.4, -0.22, -0.03, 0.24]}, "conductivity_mass_in_electron_masses": {"300 K": [0.47, 0.47, 0.47, 0.54], "600 K": [0.48, 0.48, 0.49, 0.57], "900 K": [0.52, 0.52, 0.53, 0.61]}, "seebeck_mass_in_electron_masses": {"300 K": [1.1, 1.1, 1.2, 1.3], "600 K": [1.2, 1.2, 1.2, 1.3], "900 K": [1.3, 1.3, 1.3, 1.3]}, "highest_power_factor_over_relaxation_time_1e10_W_per_m_K2_s": {"300 K": 12, "600 K": 35, "900 K": 58}, "doping_at_that_power_factor_per_cm3": {"300 K": 4e+20, "600 K": 4e+20, "900 K": 5e+20}, "seebeck_coefficient_at_that_power_factor_microvolt_per_K": {"300 K": -76, "600 K": -128, "900 K": -149}, "with_a_coefficient_of_at_least_100_microvolt_per_K": {"highest_power_factor_over_relaxation_time_1e10_W_per_m_K2_s": {"300 K": 11}, "doping_at_that_power_factor_per_cm3": {"300 K": 2e+20}, "seebeck_coefficient_at_that_power_factor_microvolt_per_K": {"300 K": -100}}, "gap_of_these_bands_eV": 1.78}, "structure": {"cell": {"a": 3.746, "c": 16.481}, "sites": [["Al", "4f", "1/3", "2/3", 0.1718], ["Se", "4f", "1/3", "2/3", 0.6023]], "relaxed_in": "r²SCAN+rVV10", "starting_structure": "a calculated one from the Alexandria database"}, "ground_state": {"method": "r²SCAN+rVV10", "program": "dft", "energy_above_hull_meV_per_atom": 11, "magnetic_order": "none"}, "notes_on_the_results": {"notes": ["The bands are r²SCAN's, corrected by a fit to HSE06's own levels at 40 k-points. Near the edges the fit misses a point that is left out of it by about 1 meV, on average.", "The bands have a gap of 1.78 eV, against a gap of 1.45 eV in r²SCAN with spin–orbit coupling.", "The sums count the calculated bands' states within 1.2 eV of the band edges, with BoltzTraP2's limit on the Fermi function's argument (fd._FD_XMAX) set to 60. For the second set, our script finds the mean squared velocity at each energy in bins of 0.005 meV, on up to eight randomly shifted k-meshes.", "BoltzTraP2 interpolated the bands from 254 k-points that symmetry leaves distinct, and misses further points near the edges by about 1 meV. The crystal's lattice planes lie up to 16.5 Å apart, so each k-point near a band edge was put on a line of 12 across the zone, at right angles to those planes. As a check, the sums were repeated with lines of half as many, and with a Fourier series that is smoother from one line to the next, each time with other random shifts. That changes the given tables of Seebeck coefficients and conductivities by 5% or less, with a coefficient's size taken as at least 86 μV/K and at most 500. Any that it changes by over 5%, or doesn't give, is null, as is an axis's coefficient wherever its conductivity is. So is any mass or power factor that rests on one, or itself changes by over 10%, or whose best doping isn't settled.", "The undoped values hang on the gap, and the coefficient above all on the assumption that electrons and holes have the same relaxation time. At 900 K they hold only for a perfect crystal, since a real one's defects can outnumber so few carriers. At 300 and 600 K so few carriers cross the gap that they aren't given.", "The highest power factor is sought among the dopings of 10¹⁷ to 10²¹ per cm³ that give the coefficient the carriers' own sign, and leave the Fermi level within 0.5 eV of the gap. At 300 K its coefficient is under 100 μV/K in size, so the carriers' own conduction of heat would leave a poor thermoelectric."]}, "run_times": {"this_property": ["r²SCAN single point, 2 runs (8 atoms): 6 s (72 k-points) and 8 s (300 k-points) on 4 vCPUs (AMD EPYC).", "r²SCAN single point with band energies, 3 runs (8 atoms, 72 k-points): from 6 s (bands at 10 k-points) to 10 s (bands at 56 k-points) on 4 vCPUs (AMD EPYC), summing to 23 s.", "r²SCAN+SOC single point with band energies, 3 runs (8 atoms, 72 k-points): from 12 s (bands at 28 k-points) to 29 s (bands at 91 k-points) on 16 vCPUs (Intel Xeon), summing to 53 s.", "r²SCAN+SOC single point with band energies (8 atoms, 72 k-points, bands at 10 k-points): 23 s on 4 vCPUs (Intel Xeon).", "Gaussian-process model of a hybrid's correction to the bands, 3 runs: 1 s each on 4 vCPUs (AMD EPYC), summing to 3 s.", "HSE06+SOC single point with band energies, 2 runs (8 atoms, 50 k-points, light settings): 2.3 min (bands at 12 k-points) and 3.4 min (bands at 18 k-points) on 16 vCPUs (Intel Xeon).", "r²SCAN+SOC single point with band energies (8 atoms, 72 k-points, bands at 160 k-points): 23 s on 16 vCPUs (Intel Xeon).", "BoltzTraP2, band interpolation and Boltzmann transport, 3 runs (8 atoms, 4 bands): from 5 s to 7 s (both of those: 254 irreducible k-points) on 4 vCPUs (AMD EPYC), summing to 18 s.", "Together these used 1.9 vCPU-hours."]}}